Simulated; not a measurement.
{"formula": "Sr3P2", "space_group": "Ia-3", "property": "band gap under pressure", "method": {"name": "r²SCAN+rVV10, from cells of slightly less and more volume with the shape and atoms relaxed, at 0 K", "program": "dft", "known_error": "In our tests of r²SCAN on nine mostly stiff crystals without moments, the gap's dE/d ln V was on average 1.0 eV from the measured one and its dE/dP 7 meV per GPa, though a soft crystal's error per GPa can be many times that."}, "notes": ["The remaining notes are on the crystal's structure and ground state.", "The gap in r²SCAN+rVV10 is typically 20 to 30% too narrow, by our tests."], "caution": "The crystal's structure or ground state is in some doubt; see the notes after the results.", "values": {"gap_slope_with_pressure_meV_per_GPa": 29.3, "gap_slope_with_log_volume_eV": -1.04, "least_direct_gap_slope_with_log_volume_eV": -1.17, "hydrostatic_bulk_modulus_GPa": 35.7}, "structure": {"cell": {"a": 14.187}, "sites": [["Sr", "48e", 0.0967, 0.1392, 0.6321], ["P", "8a", 0, 0, 0], ["P", "24d", 0.287, 0, 0.25]], "relaxed_in": "r²SCAN+rVV10", "starting_structure": "a guess, made by putting other elements into another crystal's structure, and relaxing or resizing it with learned potentials"}, "ground_state": {"method": "r²SCAN+rVV10", "program": "dft", "energy_above_hull_meV_per_atom": 28, "band_gap_eV": 1.67, "magnetic_order": "none"}, "notes_on_the_results": {"notes": ["With 2% less and more volume (steps of 0.02 in ln V), and the shape and atoms relaxed, the pressure changes by +0.74 and −0.69 GPa, which is a bulk modulus of 35.7 GPa.", "The r²SCAN+rVV10 gap changes by +19 meV when squeezed and by −23 meV when stretched, so dE/d ln V is −1.04 eV and dE/dP is 29.3 meV per GPa.", "The least direct gap changes by +22 meV when squeezed and by −25 meV when stretched, so its dE/d ln V is −1.17 eV and its dE/dP is 32.9 meV per GPa.", "The remaining notes are on the crystal's structure and ground state.", "The crystal lies 28 meV per atom above another structure of this formula, one from the Materials Project in space group I-42d."]}, "run_times": {"this_property": ["r²SCAN+rVV10 relaxation in a fixed cell, 3 runs (40 atoms, 3×3×3 k-mesh): from 16 s (1 step) to 32 s (3 steps) on 16 vCPUs (AMD EPYC), summing to 73 s.", "r²SCAN+rVV10 single point with band energies, 3 runs (40 atoms, 2×2×2 k-mesh, bands at 19 k-points): 27 to 28 s each on 16 vCPUs (AMD EPYC), summing to 83 s.", "Together these used 42 vCPU-minutes."]}}